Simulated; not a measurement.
{"formula": "Na2Ge3P3", "space_group": "C2/m", "property": "Bader charges", "method": {"name": "r²SCAN, with Bader's analysis of the density", "program": "our DFT code", "known_error": "In our tests on over 100 crystals, our DFT code's and VASP's mean charges of an element differed by 0.01 e in the median, and by about 0.3 e at most, in perchlorates, where our DFT code's match a calculation with all the electrons."}, "notes": ["Sites are numbered by element in the order of the structure's list, and are given only where an element's atoms differ by 0.05 e or more.", "A Bader charge is not an oxidation state: in a salt it's usually smaller, and in an alloy it also counts how the atoms share the space.", "Our own script averages the atoms' charges, and gives any maximum of the density on a bond between two like atoms of a non-metal or metalloid to those atoms.", "The remaining notes are on the crystal's structure and ground state.", "The gap in r²SCAN is typically 20 to 30% too narrow, by our tests."], "values": {"mean_charges_e": {"Na": 0.85, "Ge": 0.37, "P": -0.93}, "charges_of_unlike_sites_e": {"Ge1": 0.14, "Ge2": 0.28, "Ge3": 0.69, "P1": -1.14, "P2": -0.85, "P3": -0.81}, "mean_basin_volumes_Å3": {"Na": 10.4, "Ge": 21.6, "P": 31.7}}, "structure": {"cell": {"a": 17.614, "b": 3.615, "c": 11.374, "beta": 93.06}, "sites": [["Na", "4i", 0.1531, 0, 0.0345], ["Na", "4i", 0.1674, 0, 0.3608], ["Ge", "4i", 0.01, 0, 0.207], ["Ge", "4i", 0.0433, 0, 0.5885], ["Ge", "4i", 0.3273, 0, 0.2376], ["P", "4i", 0.2522, 0, 0.804], ["P", "4i", 0.373, 0, 0.4373], ["P", "4i", 0.4356, 0, 0.1288]], "relaxed_in": "r²SCAN", "starting_structure": "a calculated one from the Open Quantum Materials Database"}, "ground_state": {"method": "r²SCAN", "program": "our DFT code", "energy_above_hull_meV_per_atom": 0, "magnetic_order": "none"}, "run_times": {"this_property": ["Our DFT code, r²SCAN single point with Bader charges (16 atoms, 120 k-points): 11 s on 16 vCPUs (AMD EPYC)."]}}